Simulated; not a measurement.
{"formula": "Mo3Ni2Pt4", "space_group": "C2/m", "property": "electric field gradients and quadrupole couplings", "method": {"name": "r²SCAN", "program": "our DFT code", "known_error": "These runs use's own PAW data, which differ from the ground state's."}, "notes": ["The gradients are for atoms at rest. Vzz is the tensor's principal value of largest size. A coupling is the size of eQVzz/h, for the isotope's tabulated quadrupole moment Q (Stone, IAEA, INDC(NDS)-0833, 2021). A site's number counts its element's sites in the structure's order.", "Spin–orbit coupling is left out, which can move the gradients at and beside Pt. In our tests it moved some heavy elements' by next to nothing, and Bi's in Bi₂Se₃ by over half."], "caution": "Some of these results are doubtful; see the notes after them.", "structure": {"cell": {"a": 8.67, "b": 3.792, "c": 8.182, "beta": 107.54}, "sites": [["Mo", "2a", 0, 0, 0], ["Mo", "4i", 0.3235, 0, 0.4393], ["Ni", "4i", 0.3408, 0, 0.7793], ["Pt", "4i", 0.0047, 0, 0.3298], ["Pt", "4i", 0.3302, 0, 0.1099]], "relaxed_in": "r²SCAN", "starting_structure": "a calculated one from the Alexandria database"}, "values": {"sites": {"Mo1": {"Vzz_1e21_V_per_m2": 1.91, "asymmetry": 0.41, "isotope": "95Mo", "quadrupole_coupling_size_MHz": 1.02, "highest_NQR_line_MHz": 0.296}, "Mo2": {"Vzz_1e21_V_per_m2": 2.32, "asymmetry": 0.14, "isotope": "95Mo", "quadrupole_coupling_size_MHz": 1.23, "highest_NQR_line_MHz": 0.368}, "Ni": {"Vzz_1e21_V_per_m2": -0.77, "asymmetry": 0.68, "isotope": "61Ni", "quadrupole_coupling_size_MHz": 3.01, "highest_NQR_line_MHz": 1.62}, "Pt1": {"Vzz_1e21_V_per_m2": 3.25, "asymmetry": 0.54, "Vzz_axis": "along its bonds to Mo and Ni"}, "Pt2": {"Vzz_1e21_V_per_m2": -1.39, "asymmetry": 0.13, "Vzz_axis": "towards a neighbouring Ni"}}}, "ground_state": {"method": "r²SCAN", "program": "our DFT code", "energy_above_hull_meV_per_atom": 80, "magnetic_order": "none"}, "notes_on_the_results": {"notes": ["By Löwdin's projections in our DFT code, Pt1's d orbitals hold 8.82 electrons, and dxy + dx²−y² − (dxz + dyz)/2 − dz² is +0.03, with z along the axis of Vzz; Pt2's d orbitals hold 8.88 electrons, and dxy + dx²−y² − (dxz + dyz)/2 − dz² is −0.01, with z along the axis of Vzz. These counts move charge from anions to cations, so they compare only between sites with like neighbours, and to about 0.03 electron. A positive imbalance makes Vzz more positive, but uneven p orbitals, which aren't counted, often outweigh it.", "The gradient at Pt1 and Pt2 is what is left of large parts that cancel.", "The gradient at Ni is less sure than the known error says. In our repeats of gradients over 0.3 × 10²¹ V/m² that passed our other checks, our DFT code's and VASP's sizes differed by over a quarter at 17 of 48 sites of Ni, against 4% of the sites of most other elements.", "At Mo1, Mo2 and Ni, a coarser mesh of k-points may change the gradient by up to a quarter, or by 0.04 × 10²¹ V/m² where it is small.", "We haven't compared a gradient at Pt1 and Pt2 with measurement, so the known error doesn't cover it."]}, "run_times": {"this_property": ["Our DFT code, r²SCAN single point with electric field gradients (9 atoms, 3,456 k-points): 75 s on 16 vCPUs (Intel Xeon).", "Our DFT code, r²SCAN single point with electric field gradients on a coarser k-mesh as a check (9 atoms, 1,512 k-points): 82 s on 4 vCPUs (Intel Xeon).", "Our DFT code, r²SCAN single point (9 atoms, 675 k-points): 23 s on 16 vCPUs (Intel Xeon).", "Together these used 32 vCPU-minutes."]}}